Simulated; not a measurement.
{"formula": "Lu2WO6", "space_group": "P2_12_12_1", "property": "point defect", "of": {"defect": "Lu vacancy", "site": ["Lu", "4a", 0.0147, 0.1038, 0.4674]}, "method": {"name": "HSE06 supercell at one k-point, with the atoms held where r²SCAN left them after a search in PBEsol, and corrected for its size", "program": "VASP 6.6.1, with our DFT code for the band gap and the permittivities, and pydefect 0.10.1 for the correction", "known_error": "This sort of defect wasn't checked systematically, but donors' levels deeper than 0.1 eV were 0.3 eV from measured ones on average, and anion vacancies' 0.5 eV; it binds localised holes less deeply than our study in r²SCAN, by up to 2 eV in the widest gaps."}, "notes": ["At a charge of −1 or above, the vacancy's holes can bond the anions around it in many ways. So further starting structures brought those anions together, or moved one towards the empty site. The most promising new structures, if any, were also relaxed in r²SCAN, and count where it finds them clearly lower. A still lower one isn't ruled out.", "Only the nearest neighbours are listed, so longer bonds may be left out.", "In such a compound of W, HSE06's gap may be too wide as well as too narrow, and the levels' depths err with it.", "The remaining notes are on the crystal's structure and ground state.", "In a wide-gap oxide of Ti, V, Nb, Ta, Mo or W, the gap in r²SCAN is typically 0 to 15% below the measured edge of absorption, by our tests.", "With spin–orbit coupling a gap in r²SCAN is usually too narrow, so it needn't be nearer the real one than the gap without."], "caution": "Some of these results are doubtful; see the notes after them.", "structure": {"cell": {"a": 5.135, "b": 8.94, "c": 9.753}, "sites": [["Lu", "4a", 0.0147, 0.1038, 0.4674], ["Lu", "4a", 0.04, 0.2194, 0.8736], ["W", "4a", 0.0376, 0.4948, 0.3448], ["O", "4a", 0.09, 0.8421, 0.032], ["O", "4a", 0.1778, 0.6381, 0.8182], ["O", "4a", 0.1776, 0.9543, 0.302], ["O", "4a", 0.1975, 0.6412, 0.2345], ["O", "4a", 0.2345, 0.1155, 0.0699], ["O", "4a", 0.2468, 0.5896, 0.4955]], "relaxed_in": "r²SCAN", "starting_structure": "a calculated one from the Alexandria database"}, "values": {"host_band_gap_eV": 4.97, "stable_charges": null, "transition_levels": [{"charges": "+2/+1", "above_valence_band_eV": null, "below_conduction_band_eV": null}, {"charges": "+1/-3", "above_valence_band_eV": null, "below_conduction_band_eV": null}]}, "ground_state": {"method": "r²SCAN", "program": "our DFT code", "energy_above_hull_meV_per_atom": 25, "magnetic_order": "none"}, "notes_on_the_results": {"notes": ["Charges from +3 to −3 were calculated, in a supercell of 72 atoms whose images lie 10.3 Å apart. There, at one mean-value k-point, away from Γ, VASP relaxed 71 defect structures with PBEsol, and then, with r²SCAN, the best at each charge that the defect held. A relaxation stops, often at its first step in the second functional, once it is predicted to gain under 4 meV more in the first or 8 meV in the second, and that gain is counted. One that runs out of steps may have up to 50 meV left. The size correction (after Kumagai and Oba) uses a static permittivity of 17.1 to 19.3 by axis. Of two sites it is on the one that is lowest at a charge of −3, by 0.18 eV in PBEsol. Its other charges were started only there, and on another site its levels may differ.", "VASP then ran HSE06 on six of the defect's structures and on the perfect cell, with the atoms held. Those are the states that were stable in r²SCAN or might become so, and the hybrid hasn't tested any other charge. The valence-band top is the perfect cell's highest level, moved by r²SCAN's step from its k-point to the true top, and the gap of 5.0 eV is HSE06's by our DFT code. These values leave out spin–orbit coupling, which narrows the ground state's gap by 0.15 eV.", "As the Fermi level rises through the gap, the defect's charge seems to go from +2 to +1, then −3. (+2/+1) isn't settled, and came out 1.44 eV above the valence-band top and 3.53 eV below the conduction-band bottom. (+1/−3) isn't settled: at a charge of 0, its hole might trap itself in so polar a crystal, and no distortion that would trap it was calculated. The charge of +1 may not be stable at all, since the state at a charge of 0 may lie lower.", "Counting from the valence-band top, the study from r²SCAN's energies, in the same gap, has (+2/+1) at 1.46 eV; (+1/−2) unsettled at 1.76 eV; (−2/−3) at 2.03 eV. That study's energy at a charge of −2 isn't plain r²SCAN's, whose self-interaction tends to spread a carrier. The trapped hole's energy is taken from its orbital, as calculated in the same structure without that carrier.", "At a charge of −3, its 7 nearest O (at first 2.18 to 2.55 Å away) move by up to 0.3 Å outwards. At a charge of +1, one O atom nearby moves 2.7 Å, into the empty site, and then has 2 O at 1.43 to 1.47 Å. At a charge of +2, with one unpaired electron and 80% of the atoms' spin on two O, one O atom nearby moves 2.7 Å, into the empty site, and then has 2 O at 1.36 Å.", "At a charge of +2, HSE06 leaves a force of 2.0 eV/Å, net of any in the perfect cell, on an atom, so that state might gain up to some tenths of an eV by relaxing. With self-interaction taken out, the study in r²SCAN traps a hole 2.03 eV from the valence-band top, at a charge of −2. Methods can differ by half an eV or more on such a carrier, even on one structure.", "These further numbers aren't settled. By HSE06's own states, at +2, +1, −1, −2 and −3, (+1/−3) lies 1.96 eV above the valence-band top.", "The study in r²SCAN has these doubts, which the hybrid hasn't tested. With the Fermi level at the valence-band top, W on Lu's site and a distant vacancy of W together cost 4.2 eV less, so there this vacancy may turn into such a pair.", "The remaining notes are on the crystal's structure and ground state.", "The crystal lies 25 meV per atom above another structure of this formula, a measured one (COD 7712111) in space group P2/c.", "The ground state's band edges weren't searched for again with spin–orbit coupling, so its gap with that may be too wide."]}, "run_times": {"this_property": ["Our DFT code, r²SCAN single point (36 atoms, 24 k-points): 34 s on 4 vCPUs (AMD EPYC).", "Our DFT code, HSE06 single point with band energies (36 atoms, 18 k-points, bands at 3 k-points): 5.7 min on 16 vCPUs (AMD EPYC).", "Our DFT code, r²SCAN single point with band energies (36 atoms, 54 k-points, bands at 4 k-points): 16 s on 16 vCPUs (AMD EPYC).", "Our DFT code, r²SCAN DFPT Γ-point phonons, permittivity and Born charges with their ground state (36 atoms, 24 k-points, further k-points of its own for the field's response): 3.0 min on 16 vCPUs (AMD EPYC).", "pydefect, finite-size charge corrections, 92 runs: 2 to 3 s each on 4 vCPUs, summing to 3.3 min.", "Its runs, timed or not, include those on the perfect crystal, and the semilocal search for the defect's structures."]}}